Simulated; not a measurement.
{"material": "amorphous Zr₅₆Si₂₈Al₁₁Hf₅ oxide", "family": "amorphous high-κ oxides", "design": {"base": "Zr", "second": "Hf", "second_percent": 5, "third": "Si", "third_percent": 28, "fourth": "Al", "fourth_percent": 11, "nitrogen": 0}, "nominal_atomic_percent": {"Al": 3.74, "Hf": 1.7, "O": 66.04, "Si": 9.51, "Zr": 19.02}, "method": "The learned potential PET-MAD-S 1.6 cooled 6 melts of about 101 atoms (starting temperature 3900 to 4400 K) at 85 to 96 K/ps, with its pressure corrected to DFT's, to 45% of their starting temperature, and then to 300 K in a few ps. r²SCAN+rVV10 then relaxed each glass's atoms and volume at 0 K. Springs kept the hot anions from pairing. So fast a quench leaves more disorder than a real glass has, and the composition may really crystallise or unmix. VASP then calculated the cells in r²SCAN+rVV10 at one k-point, without spin. A cell counts as relaxed if no force is over 0.15 eV/Å. A learned potential proposes how the ions follow a strain or a field, and directions in which it slides are pinned. That can leave one cell's modulus a fifth too high. The moduli are Voigt's averages, an upper bound. Neighbours are counted within 1.32 times the cation's usual distance to its three nearest anions, and their means are over the cations. The mean bond length averages each kind of bond's median. The formation energy is from the elements' crystals and molecules, whose runs had their own cutoff and k-meshes, with no correction. The electrons' responses are plain r²SCAN's. The spectrum is of independent electrons on a finer mesh, with the empty bands raised by HSE06's shift. Tauc's line is fitted where α is 30,000 to 200,000 per cm, and no gap is given where it ends well below the cells' lowest transitions. The index is at 633 nm, from ε∞ in a finite field, with that spectrum's dispersion.", "check_against_measurements": {"summary": "Against measurements on dense films and bulk glasses of oxides and oxynitrides, this method's mean error, and its root-mean-square error in a change, were: density 1% low and 5% (45 cases); Young's modulus 18% low and 21% (29 cases); index 1% high and 3% (34 cases); dielectric constant κ 3% low and 37% (76 cases); Tauc gap 13% low and 23% (31 cases, and 1 with no value). Over amorphous materials of all sorts, they were 1% high and 2% for 50 bond lengths, and 1% high and 13% for 53 coordination numbers. No formation energy or thermal conductivity was compared.", "properties": {"density": {"bar": "met", "least_change_taken_as_resolved": "12%"}, "Young's modulus": {"bar": "missed, with an error in a change of 21% (23% among films), against a bar of 11% and 64% for predicting no change", "least_change_taken_as_resolved": "26%"}, "refractive index": {"bar": "missed, with an error in a change of 4.1% among films, against a bar of 3.5% and 19% for predicting no change", "least_change_taken_as_resolved": "7%"}, "dielectric constant κ": {"bar": "missed, with an error in a change of 37% (45% among films), against a bar of 15% and 90% for predicting no change", "least_change_taken_as_resolved": "57%"}, "Tauc gap": {"bar": "missed, with an error in a change of 23%, against a bar of 9% and 39% for predicting no change", "least_change_taken_as_resolved": "26%"}, "mean bond length": {"bar": "missed, with an error in a change of 2.7% among films, against a bar of 2% and 22% for predicting no change", "least_change_taken_as_resolved": "4%"}, "mean coordination number": {"bar": "missed, with an error in a change of 13% (15% among films), against a bar of 10% and 69% for predicting no change", "least_change_taken_as_resolved": "17%"}}}, "known_limit": "In the comparison with measurements, five of nine films with much La or Zr had a calculated κ of 1.6 to 1.8 times the measured one, though two of LaLuO₃ had a third too little. So a rise in κ that comes from adding either may not be real.", "density_g_per_cm3": {"mean": 4.441, "standard_error": 0.107, "cells": 6}, "youngs_modulus_gpa": {"mean": 104.066, "standard_error": 4.707, "cells": 6}, "refractive_index": {"mean": 1.927, "standard_error": 0.022, "cells": 4}, "static_dielectric_constant": {"mean": 13.564, "standard_error": 0.843, "cells": 4}, "tauc_gap_ev": {"mean": 5.27, "standard_error": 0.052, "cells": 4}, "mean_coordination": {"mean": 5.439, "standard_error": 0.062, "cells": 6}, "mean_bond_length_angstrom": {"mean": 1.992, "standard_error": 0.005, "cells": 6}, "formation_energy_ev_per_atom": {"mean": -3.378, "standard_error": 0.006, "cells": 6}, "reuss_lower_bound_on_youngs_modulus_gpa": 96.385, "neighbours": {"Al": {"O": {"number": 4.409, "median_distance_angstrom": 1.782}}, "Hf": {"O": {"number": 6.0, "median_distance_angstrom": 2.104}}, "O": {"Al": {"number": 0.243, "median_distance_angstrom": 1.782}, "Hf": {"number": 0.15, "median_distance_angstrom": 2.104}, "Si": {"number": 0.589, "median_distance_angstrom": 1.63}, "Zr": {"number": 1.812, "median_distance_angstrom": 2.129}}, "Si": {"O": {"number": 4.052, "median_distance_angstrom": 1.63}}, "Zr": {"O": {"number": 6.287, "median_distance_angstrom": 2.129}}}, "spectrum": {"note": "Near and below the gap it includes the defect states that so fast a quench leaves.", "photon_energy_ev": [4.3, 4.8, 5.3, 5.8, 6.3, 6.8, 7.3, 7.8, 8.3], "epsilon_2": [0.0, 0.006, 0.051, 0.342, 1.151, 2.364, 3.241, 3.714, 3.878]}, "notes_on_the_results": {"remarks": ["HSE06's highest filled and lowest empty levels at Γ, which may be a defect's, lie 4.77, 5.14, 5.11, 5.03 eV apart in the cells. It puts the six levels on each side of the gap 1.16 eV further apart, on average, than r²SCAN does.", "Tauc's line is fitted to the cells' mean r²SCAN spectrum of independent electrons, raised by that much, where α is 30,000 to 200,000 cm⁻¹. α first reaches 10,000 cm⁻¹ at 5.45 eV and 100,000 cm⁻¹ at 6.10 eV.", "The cells' own indices are 1.960, 1.914, 1.962, 1.869, and those cells' mean density is 4.469 g/cm³."]}, "run_times": ["melt and quench on the learned potential PET-MAD-S 1.6 (with VASP's single points, to correct its pressure), 6 runs (98 to 103 atoms): 4,787 to 11,280 s each on 4 vCPUs (AMD EPYC).", "r²SCAN+rVV10 relaxation in VASP, 6 runs (98 to 103 atoms): 162 to 861 s each on 16 vCPUs (AMD EPYC, Intel Xeon).", "r²SCAN response to a field in VASP, 4 runs (100 to 103 atoms): 1,357 to 2,155 s each on 16 vCPUs (AMD EPYC, Intel Xeon).", "r²SCAN+rVV10 force constants in VASP, 4 runs (100 to 103 atoms): 536 to 729 s each on 16 vCPUs (AMD EPYC).", "r²SCAN+rVV10 elastic constants in VASP, 6 runs (98 to 103 atoms): 678 to 1,284 s each on 16 vCPUs (AMD EPYC, Intel Xeon).", "HSE06 levels in VASP, 4 runs (100 to 103 atoms): 208 to 253 s each on 16 vCPUs (AMD EPYC, Intel Xeon).", "r²SCAN optical spectrum in VASP, 4 runs (100 to 103 atoms): 611 to 1,001 s each on 16 vCPUs (AMD EPYC, Intel Xeon)."]}